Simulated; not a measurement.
{"formula": "K2U(PO4)2", "space_group": "P-3", "property": "Bader charges", "method": {"name": "r²SCAN+U (U = 1 eV on uranium), with Bader's analysis of the density", "program": "our DFT code", "known_error": "In our tests on over 100 crystals, our DFT code's and VASP's mean charges of an element differed by 0.01 e in the median, and by about 0.3 e at most, in perchlorates, where our DFT code's match a calculation with all the electrons."}, "notes": ["Sites are numbered by element in the order of the structure's list, and are given only where an element's atoms differ by 0.05 e or more.", "A Bader charge is not an oxidation state: in a salt it's usually smaller, and in an alloy it also counts how the atoms share the space.", "Our own script averages the atoms' charges, and gives any maximum of the density on a bond between two like atoms of a non-metal or metalloid to those atoms.", "The values leave out spin–orbit coupling.", "The remaining notes are on the crystal's structure and ground state.", "The ground state's moments on uranium are the spins alone, without the orbital moments that spin–orbit coupling brings. The real moments on uranium, and their order, may be quite different, or they may vanish.", "In our tests on UO₂, CeO₂ and CeF₃, the gap in r²SCAN+U was about 1 to 3 eV too narrow (against the measured gaps in Chen and Kaltsoyannis, J. Phys. Chem. C 126, 11426, 2022; Lukens et al., Chemical Science, 2023; and Itoh et al., Journal of Luminescence, 2009).", "With spin–orbit coupling a gap in r²SCAN+U is usually too narrow, so it needn't be nearer the real one than the gap without.", "r²SCAN+U can choose the wrong magnetic order, or give one to a crystal that really has none."], "caution": "The crystal's structure or ground state is in some doubt; see the notes after the results.", "values": {"mean_charges_e": {"K": 0.89, "U": 2.79, "P": 3.87, "O": -1.54}, "charges_of_unlike_sites_e": {"O1": -1.59, "O2": -1.52}, "mean_basin_volumes_Å3": {"K": 20.4, "U": 17.4, "P": 2.8, "O": 17.5}}, "structure": {"cell": {"a": 5.21, "c": 9.422}, "sites": [["K", "2d", "1/3", "2/3", 0.3567], ["U", "1a", 0, 0, 0], ["P", "2d", "1/3", "2/3", 0.7952], ["O", "2d", "1/3", "2/3", 0.6349], ["O", "6g", 0.0702, 0.3748, 0.8537]], "relaxed_in": "r²SCAN+U (U = 1 eV on uranium)", "starting_structure": "a guess, made by putting other elements into another crystal's structure, and relaxing or resizing it with learned potentials"}, "ground_state": {"method": "r²SCAN+U", "program": "our DFT code", "energy_above_hull_meV_per_atom": 0, "magnetic_order": "ferromagnetic", "kind_of_order_is_decided_in_this_method": false}, "notes_on_the_results": {"notes": ["The basins leave out 8% of the cell, where the density is under 0.001 electrons per bohr³.", "The remaining notes are on the crystal's structure and ground state.", "The magnetic order is undecided, since the lowest states are too close to rank with confidence."]}, "run_times": {"this_property": ["Our DFT code, r²SCAN+U single point with Bader charges (13 atoms, 196 k-points, spin-polarised): 27 s on 16 vCPUs (Intel Xeon)."]}}